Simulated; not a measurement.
{"formula": "NaLuTe2", "space_group": "P-3m1", "property": "effective masses", "method": {"name": "r²SCAN+rVV10 without spin–orbit coupling or phonons, as the bare bands' conductivity masses, averaged over each edge's carriers at 300 K", "program": "The DFT code and BoltzTraP2 26.3.1", "known_error": "In our tests against HSE06 with spin–orbit coupling, r²SCAN's mean masses were 8% off for the electrons of 12 semiconductors and 13% off for the holes of nine, which were mostly too light."}, "notes": ["A carrier's mass is the harmonic mean over directions.", "The distance to the next band is the least at one k-point, among the states within 0.1 eV of the edge.", "Spin–orbit coupling on its heavy atoms can change the masses markedly.", "Spin–orbit coupling splits a degenerate valence top, and can make the holes' density-of-states mass lighter.", "The remaining notes are on the crystal's structure and ground state.", "The gap in r²SCAN+rVV10 is typically 20 to 30% too narrow, by our tests.", "With spin–orbit coupling a gap in r²SCAN+rVV10 is usually too narrow, so it needn't be nearer the real one than the gap without."], "values": {"electron_mass_mₑ": 0.6, "electron_masses_by_direction_mₑ": {"in the ab plane": 0.42, "along c": 5.1}, "electron_density_of_states_mass_mₑ": 2.5, "effective_density_of_conduction_states_at_300_K_per_cm3": 1e+20, "conduction_bottom_at": "L", "distance_to_the_next_conduction_band_eV": 1.7, "hole_mass_mₑ": 0.47, "hole_masses_by_direction_mₑ": {"in the ab plane": 0.33, "along c": 3.5}, "hole_density_of_states_mass_mₑ": 1.1, "effective_density_of_valence_states_at_300_K_per_cm3": 3e+19, "valence_top_at": "Γ", "distance_to_the_next_valence_band_eV": 0.0}, "structure": {"cell": {"a": 4.291, "c": 7.577}, "sites": [["Na", "1a", 0, 0, 0], ["Lu", "1b", 0, 0, 0.5], ["Te", "2d", "1/3", "2/3", 0.2708]], "relaxed_in": "r²SCAN+rVV10", "starting_structure": "a calculated one from the Alexandria database"}, "ground_state": {"method": "r²SCAN+rVV10", "program": "dft", "energy_above_hull_meV_per_atom": 10, "magnetic_order": "none"}, "notes_on_the_results": {"notes": ["Two bands meet at the valence top, to within 5 meV.", "The remaining notes are on the crystal's structure and ground state.", "The crystal lies 10 meV per atom above another structure of this formula, one built by analogy with a form of NaSmTe₂, in space group R-3m."]}, "run_times": {"this_property": ["r²SCAN+rVV10 single point with band energies, 7 runs (4 atoms, 81 k-points): from 7 s (bands at 1 k-point) to 22 s (bands at 320 k-points) on 4 vCPUs (Intel Xeon), summing to 1.8 min.", "BoltzTraP2, band interpolation and Boltzmann transport (4 atoms, 4 bands, 744 irreducible k-points): 28 s on 4 vCPUs (AMD EPYC).", "Together these used 9.1 vCPU-minutes."]}}